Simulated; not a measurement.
{"formula": "SmCu3Fe4O12", "space_group": "Im-3", "property": "Raman spectrum", "method": {"name": "harmonic modes at Γ, from force constants by displacements in r²SCAN+U", "program": "Our DFT code, with our own scripts for the modes and their symmetries", "known_error": "In our tests on 11 magnets with a gap, ten of them with a U, half of 62 measured Raman lines were met within 1.2%, and nine in ten within 3.8%."}, "notes": ["Only a few kinds of bond are examined in naming a mode's motion, so it may also stretch others.", "Scattering by magnons is left out.", "Our tests of these vibrations against measurement had no crystal with a partly filled 4f shell in the core.", "The remaining notes are on the crystal's structure and ground state.", "The measured crystal that matches it was made under high pressure, and may be only metastable at normal pressure.", "Sm is calculated as trivalent, with its 4f electrons held in the core, so their moment and levels are left out. Its PAW file is pslibrary's, regenerated with an added f projector that was set by agreement with VASP.", "r²SCAN binds monovalent Cu in oxides too weakly against divalent Cu and the metal, by about 0.1 eV for each Cu atom in our test against measurement. So it makes Cu₂O unstable against CuO and Cu, though the real one is stable. Sm's empty 4f level may really lie below the conduction band, and narrow the gap.", "In our tests on oxides, the gap in r²SCAN with a U missed measured ones by 0.5 eV on average, and was about as often too wide as too narrow.", "r²SCAN+U can choose the wrong magnetic order, or give one to a crystal that really has none."], "values": {"lines_allowed_by_symmetry": 8, "strongest_line_cm-1": null, "strongest_line_percent_of_area": null, "strongest_line_efficiency_1e-9_per_cm_per_sr": null, "total_efficiency_1e-9_per_cm_per_sr": null, "lines": [{"frequency_cm-1": 246, "symmetry": "Tg", "kinetic_energy_and_motion": "O 100%"}, {"frequency_cm-1": 354, "symmetry": "Eg", "kinetic_energy_and_motion": "O 100%"}, {"frequency_cm-1": 432, "symmetry": "Tg", "kinetic_energy_and_motion": "O 100%"}, {"frequency_cm-1": 463, "symmetry": "Ag", "kinetic_energy_and_motion": "O 100%"}, {"frequency_cm-1": 481, "symmetry": "Tg", "kinetic_energy_and_motion": "O 100%; stretches Cu–O"}, {"frequency_cm-1": 564, "symmetry": "Ag", "kinetic_energy_and_motion": "O 100%; stretches Cu–O"}, {"frequency_cm-1": 588, "symmetry": "Tg", "kinetic_energy_and_motion": "O 100%"}, {"frequency_cm-1": 598, "symmetry": "Eg", "kinetic_energy_and_motion": "O 100%; stretches Cu–O"}], "optical_modes_by_where_symmetry_allows_them": {"Raman": "2Ag + 2Eg + 4Tg", "infrared": "11Tu", "neither Raman nor infrared": "2Au + 2Eu"}}, "structure": {"cell": {"a": 7.385}, "sites": [["Sm", "2a", 0, 0, 0], ["Cu", "6b", 0, 0.5, 0.5], ["Fe", "8c", 0.25, 0.25, 0.25], ["O", "24g", 0, 0.1656, 0.31]], "relaxed_in": "r²SCAN+U (U = 2.5 eV on Fe)", "starting_structure": "a measured one from the Crystallography Open Database"}, "ground_state": {"method": "r²SCAN+U", "program": "our DFT code", "energy_above_hull_meV_per_atom": 6, "magnetic_order_without_4f_moments": "antiferromagnetic"}, "notes_on_the_results": {"notes": ["The lines' areas aren't calculated. Our DFT code gives a magnet's only in a GGA, and in PBEsol without a U this one has no gap, or almost none.", "A separate calculation of its harmonic spectrum, by frozen waves, found no imaginary mode at its own wavevectors."]}, "run_times": {"this_property": ["Our DFT code, r²SCAN+U finite-difference Γ-point phonons with their ground state (40 atoms, 54 k-points, spin-polarised): 21 min on 16 vCPUs (AMD EPYC).", "Our DFT code, PBEsol single point (40 atoms, 3×3×3 k-mesh, spin-polarised): 33 s on 4 vCPUs (Intel Xeon).", "Together these used 5.7 vCPU-hours."]}}